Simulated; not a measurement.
{"formula": "WNi8Ir2", "space_group": "P-1", "property": "electric field gradients and quadrupole couplings", "method": {"name": "r²SCAN", "program": "our DFT code", "known_error": "These runs use our DFT code's usual PAW data, as the ground state did."}, "notes": ["The gradients are for atoms at rest. Vzz is the tensor's principal value of largest size. A coupling is the size of eQVzz/h, for the isotope's tabulated quadrupole moment Q (Stone, IAEA, INDC(NDS)-0833, 2021). A site's number counts its element's sites in the structure's order.", "Spin–orbit coupling is left out, which can move the gradients at and beside W and Ir. In our tests it moved some heavy elements' by next to nothing, and Bi's in Bi₂Se₃ by over half.", "We haven't compared a gradient at W with measurement, so the known error doesn't cover it.", "The gradients are those of the magnetic state, whose order, uneven filling of the orbitals or slight distortion can give a site a gradient or an asymmetry that the structure's symmetry forbids. Where it makes a site's atoms differ, the largest is given. An NQR line leaves out the hyperfine field of that order, which would split it."], "caution": "Some of these results are doubtful; see the notes after them.", "structure": {"cell": {"a": 4.378, "b": 4.455, "c": 6.678, "alpha": 89.41, "beta": 83.45, "gamma": 80.18}, "sites": [["W", "1a", 0, 0, 0], ["Ni", "2i", 0.0859, 0.8182, 0.6392], ["Ni", "2i", 0.1799, 0.6378, 0.2669], ["Ni", "2i", 0.272, 0.4552, 0.9111], ["Ni", "2i", 0.4527, 0.0922, 0.1792], ["Ir", "2i", 0.3641, 0.2726, 0.5496]], "relaxed_in": "r²SCAN", "starting_structure": "a calculated one from the Alexandria database"}, "values": {"sites": {"W": {"Vzz_1e21_V_per_m2": -1.04, "asymmetry": 0.94}, "Ni1": {"Vzz_1e21_V_per_m2": -2.59, "asymmetry": 0.75, "isotope": "61Ni", "quadrupole_coupling_size_MHz": 10.2, "highest_NQR_line_MHz": 5.54}, "Ni2": {"Vzz_1e21_V_per_m2": 1.88, "asymmetry": 0.91, "isotope": "61Ni", "quadrupole_coupling_size_MHz": 7.38, "highest_NQR_line_MHz": 4.17}, "Ni3": {"Vzz_1e21_V_per_m2": -2.07, "asymmetry": 0.46, "isotope": "61Ni", "quadrupole_coupling_size_MHz": 8.13, "highest_NQR_line_MHz": 4.2}, "Ni4": {"Vzz_1e21_V_per_m2": -2.7, "asymmetry": 0.47, "isotope": "61Ni", "quadrupole_coupling_size_MHz": 10.6, "highest_NQR_line_MHz": 5.48}, "Ir": {"Vzz_1e21_V_per_m2": 2.0, "asymmetry": 0.83, "Vzz_axis": "at 56° to its shortest bond (to Ni)", "isotope": "191Ir", "quadrupole_coupling_size_MHz": 39.4, "highest_NQR_line_MHz": 21.8}}}, "ground_state": {"method": "r²SCAN", "program": "our DFT code", "energy_above_hull_meV_per_atom": 92, "magnetic_order": "ferromagnetic", "kind_of_order_is_decided_in_this_method": false}, "notes_on_the_results": {"notes": ["By Löwdin's projections in our DFT code, Ir's d orbitals hold 7.99 electrons, and dxy + dx²−y² − (dxz + dyz)/2 − dz² is −0.08, with z along the axis of Vzz. These counts move charge from anions to cations, so they compare only between sites with like neighbours, and to about 0.03 electron. A positive imbalance makes Vzz more positive, but uneven p orbitals, which aren't counted, often outweigh it.", "The gradient at Ir is less sure than the known error says.", "The gradient at Ni1, Ni2, Ni3 and Ni4 is less sure than the known error says. In our repeats of gradients over 0.3 × 10²¹ V/m² that passed our other checks, our DFT code's and VASP's sizes differed by over a quarter at 17 of 48 sites of Ni, against 4% of the sites of most other elements.", "At W, Ni1, Ni2, Ni3 and Ni4, a coarser mesh of k-points may change the gradient by up to a quarter, or by 0.04 × 10²¹ V/m² where it is small.", "Where the asymmetry is near 1, Vzz's sign and axis say little.", "The remaining notes are on the crystal's structure and ground state.", "The magnetic order is undecided, since the lowest states are too close to rank with confidence. DFT often gives a metal weak moments that the real one lacks, so this one's may not be real."]}, "run_times": {"this_property": ["Our DFT code, r²SCAN single point with electric field gradients (11 atoms, 1,540 k-points, spin-polarised): 5.7 min on 16 vCPUs (Intel Xeon).", "Our DFT code, r²SCAN single point with electric field gradients on a coarser k-mesh as a check (11 atoms, 720 k-points, spin-polarised): 3.6 min on 16 vCPUs (Intel Xeon).", "Our DFT code, r²SCAN single point (11 atoms, 720 k-points, spin-polarised): 4.3 min on 16 vCPUs (AMD EPYC).", "Together these used 3.6 vCPU-hours."]}}